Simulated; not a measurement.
{"formula": "Sr10FeRu4O20", "space_group": "I4/m", "property": "lattice thermal conductivity", "of": {"temperature_K": 300}, "method": {"name": "the phonons' Boltzmann equation with three-phonon, four-phonon and isotope scattering but none by electrons or spins, and wave-like tunnelling between branches, on forces from r²SCAN+U", "program": "The DFT code, phono3py 4.13 and FourPhonon 1.3, with our own scripts for the force constants", "known_error": "In our test on six metals, against the lattice's part in published calculations that have the electrons' scattering, three came within 15% and three were about 2 to 4 times too high, and four carbides and nitrides that we checked for their high values were 4 to 9 times too high."}, "notes": ["Fe and Ru are ordered here on sites with like surroundings, over which a real sample may mix them at random. The conductivity is the ordered model's. Scattering by disorder is left out, so the disordered alloy's may be several times lower, above all where it mixes unlike masses.", "The conductivity is a mean over directions, for the perfect lattice as it is at 0 K, whether or not that survives to this temperature.", "The force constants were fitted to the forces in 42 randomly displaced supercells, without the long-range forces of Born charges, which need a gap.", "The forces are those of the ferromagnetic state that was calculated, at 0 K. Heat that the spins carry is left out, and so is their scattering of phonons. That scattering would lower the lattice's part, above all where the spins are disordered.", "The strongest bonds set the cubic forces' share, which says little of a loosely held atom.", "The carriers' medians are weighted by the heat that each mode carries, and that of the free path needn't be the product of the other two. These medians follow whichever modes still carry the heat, so more scattering can raise them.", "Branches are counted from the lowest at each wavevector.", "The phonons' mesh has 150 wavevectors, and a listed mode's share of the heat is that of all its equivalent wavevectors together. The modes nearest Γ also stand for the longer waves that the mesh misses, so their shares, and those of the lowest frequencies, depend on the mesh.", "Tunnelling between branches is in the conductivity, and is left out of the shares of the heat and of the medians.", "This cell is nearly made up of copies of a smaller one, whose branches it folds together, so tunnelling's share isn't settled. In our test, on structures that a learned potential relaxed and with its forces, practically pure MgO, Si and AlN in cells of 16 to 64 atoms got 11 to 25% less conductivity than in their own cells, and up to 22% of it counted as tunnelling, against under 1%.", "An element's sites are numbered in the order in which the structure lists them.", "The heat capacity and the diffusivity too are the vibrations' alone.", "The supercells' electrons are smeared by 0.2 eV, which weakens any anomaly that comes from the Fermi surface.", "Wavevectors q are in the reciprocal axes of the conventional cell.", "The remaining notes are on the crystal's structure and ground state.", "r²SCAN+U can choose the wrong magnetic order, or give one to a crystal that really has none."], "caution": "Some of these results are doubtful; see the notes after them.", "values": {"conductivity_W_per_m_K": 3.3, "conductivity_by_axis_W_per_m_K": {"a": 3.4, "b": 3.4, "c": 3.1}, "isotopically_pure_conductivity_W_per_m_K": 3.3, "conductivity_in_100_nm_grains_W_per_m_K": 2.6, "conductivity_by_axis_within_one_100_nm_grain_W_per_m_K": {"a": 2.7, "b": 2.7, "c": 2.2}, "frequency_below_which_heat_is_carried_in_100_nm_grains_cm-1": {"50%": 71, "90%": 226}, "percent_of_heat_by_the_lowest_three_branches_in_100_nm_grains": 61, "lattice_thermal_diffusivity_mm2_per_s": 1.3, "isochoric_heat_capacity_MJ_per_m3_K": 2.52, "heat_carriers": {"median_free_path_nm": 25, "median_speed_km_per_s": 3.2, "median_lifetime_ps": 7.1, "percent_of_heat_capacity_that_carries_half_the_heat": 0.53}, "frequency_below_which_heat_is_carried_cm-1": {"50%": 62, "90%": 183}, "percent_of_heat_by_frequency_cm-1": {"0 to 50": 36, "50 to 100": 42, "100 to 150": 9, "150 to 200": 3, "200 to 250": 3, "250 to 300": 1, "300 to 350": 1, "over 350": 4}, "percent_of_heat_by_branch": {"1": 25, "2": 24, "3": 22, "4": 5, "5": 0, "6": 1, "7 to 105": 24}, "modes_that_carry_the_most_heat": [{"branch": 3, "at": "q = (1/5, 0, 1/3)", "equivalent_wavevectors": 8, "frequency_cm-1": 72, "speed_km_per_s": 5.7, "lifetime_ps": 7.3, "percent_of_heat": 6.7}, {"branch": 3, "at": "q = (1/5, 0, 0)", "equivalent_wavevectors": 4, "frequency_cm-1": 48, "speed_km_per_s": 5.8, "lifetime_ps": 12, "percent_of_heat": 6.3}, {"branch": 2, "at": "q = (1/5, 0, 0)", "equivalent_wavevectors": 4, "frequency_cm-1": 29, "speed_km_per_s": 4.0, "lifetime_ps": 22, "percent_of_heat": 5.3}, {"branch": 1, "at": "q = (1/5, 0, 0)", "equivalent_wavevectors": 4, "frequency_cm-1": 26, "speed_km_per_s": 3.3, "lifetime_ps": 30, "percent_of_heat": 5.0}, {"branch": 3, "at": "q = (0, 0, 1/3)", "equivalent_wavevectors": 2, "frequency_cm-1": 57, "speed_km_per_s": 6.3, "lifetime_ps": 13, "percent_of_heat": 4.8}, {"branch": 2, "at": "q = (0, 0, 1/3)", "equivalent_wavevectors": 2, "frequency_cm-1": 29, "speed_km_per_s": 3.2, "lifetime_ps": 32, "percent_of_heat": 3.0}, {"branch": 1, "at": "q = (0, 0, 1/3)", "equivalent_wavevectors": 2, "frequency_cm-1": 29, "speed_km_per_s": 3.2, "lifetime_ps": 32, "percent_of_heat": 3.0}, {"branch": 2, "at": "q = (1/5, 0, 1/3)", "equivalent_wavevectors": 8, "frequency_cm-1": 43, "speed_km_per_s": 3.5, "lifetime_ps": 8.5, "percent_of_heat": 3.0}], "heat_capacity_weighted_anharmonic_linewidth_percent_of_frequency": 3.7, "cubic_forces_at_classical_thermal_displacements_percent_of_harmonic": 16, "four_phonon_percent_of_heat_carrying_phonons_scattering": 12, "tunnelling_percent_of_conductivity": null}, "structure": {"cell": {"a": 8.734, "c": 12.608}, "sites": [["Sr", "4e", 0, 0, 0.3545], ["Sr", "16i", 0.0991, 0.2964, 0.145], ["Fe", "2a", 0, 0, 0], ["Ru", "8h", 0.1988, 0.5999, 0], ["O", "4c", 0, 0.5, 0], ["O", "4e", 0, 0, 0.1612], ["O", "8h", 0.1, 0.7963, 0], ["O", "8h", 0.2996, 0.399, 0], ["O", "16i", 0.1011, 0.2988, 0.3391]], "relaxed_in": "r²SCAN+U (U = 2.5 eV on Fe)", "starting_structure": "a guess, made by putting other elements into another crystal's structure, and relaxing or resizing it with learned potentials"}, "ground_state": {"method": "r²SCAN+U", "program": "dft", "energy_above_hull_meV_per_atom": 0, "magnetic_order": "ferromagnetic", "kind_of_order_is_decided_in_this_method": false}, "notes_on_the_results": {"notes": ["In r²SCAN+U the crystal has no gap, or one of under 0.1 eV. Heat that electrons carry, which is most of a good metal's, is left out, and so is their scattering of phonons. In our test, InAs, InSb and black phosphorus, whose calculated gaps are under 0.1 eV, came within 13% of their measured conductivities. Cu, TiC and θ-TaN came within 15% of the lattice's part in published calculations that have that scattering, but W was 4 times as high. Al was about 2 to 3.5 times as high as published even without it. TiN, HfN, TaC and NbC, which were checked for their high values, were 4 to 9 times as high as published lattice parts.", "The conductivity would be 13% higher without four-phonon scattering, and 1% lower in the relaxation-time approximation.", "Our own correction for the longest sound waves, which phono3py's mesh samples poorly, gives 16% of the conductivity.", "The grains' walls are taken to scatter every phonon. The conductivity in grains includes 0.66 W/(m K) of tunnelling, which was calculated again with the walls' scattering added to the modes' widths. The values by axis within one grain include tunnelling.", "Tunnelling isn't calculated again for the mean values without four-phonon scattering and with one isotope of each element, but is held at 0.67 W/(m K).", "By the fitted force constants, the lowest optical mode at Γ is 78 cm⁻¹, with 52% of its kinetic energy on Sr (52% on Sr2) and 43% on O (22% on O5 and 12% on O1); and the lowest mode of the waves that double the cell, at q = (1/2, 1/2, 0), is 46 cm⁻¹, moving the atoms mostly perpendicular to c, with 100% of its kinetic energy on O (48% on O4 and 26% on O1). A mode can be low because its atoms are heavy, so these shares needn't show which atom is held most loosely. But a separate calculation by frozen waves gave 59 cm⁻¹ for the lowest mode of the waves that double the cell. So at least one of the two calculations is off there, and the conductivity may be too.", "A separate calculation of its harmonic spectrum, by frozen waves, found no imaginary mode at its own wavevectors.", "The remaining notes are on the crystal's structure and ground state.", "The magnetic order is undecided, since the lowest states are too close to rank with confidence.", "The crystal comes out as a metal with its U, which suits insulators: a U favours moments, and an order of charges or orbitals that would open a gap can be missed.", "The ground state leaves out spin–orbit coupling, which is strong on Ru, and can change or remove the moments, and with them the order and any gap."]}, "run_times": {"this_property": ["Drawing of randomly displaced supercells: 3 s on 4 vCPUs (AMD EPYC).", "r²SCAN+U single point, 46 runs (spin-polarised): from 95 s (105 atoms, 18 k-points) to 13 min (175 atoms, 24 k-points) on 16 vCPUs, summing to 3.8 h.", "phono3py and FourPhonon, phonon Boltzmann transport with three-phonon scattering and randomly sampled four-phonon processes, after a fit of force constants to given forces (35 atoms, 150 three-phonon q-points): 6.2 min on 16 vCPUs (AMD EPYC).", "Together these used 63 vCPU-hours."]}}